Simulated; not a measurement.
{"material": "amorphous SiO₂/largely crystalline HfO₂ with an oxide layer of 50% V and 50% Zr", "family": "dipole layers between amorphous silica and largely crystalline hafnia", "design": {"dopant": "V", "codopant": "Zr", "share": 50}, "added_cations_1e14_per_cm2": {"V": 3.63, "Zr": 3.63}, "method": "Learned potentials made this structure. NEP89 quenched the two films, and PET-MAD relaxed them, and then, with every mass set to 25 u, melted the middle of the stack at 5000 K, held it at 3200 K for 4.5 ps, cooled it to 1400 K in 9 ps and then to 100 K, and relaxed it. r²SCAN at 500 eV (PAW, Γ point, dipole correction) then relaxed it for up to 12 steps, towards 0.12 eV/Å. Atoms tagged 0 stayed where the potentials put them, and those tagged 2 moved as one body. The undoped stacks' and crystalline oxides' values were calculated beforehand in the DFT code, with the same PAW files. A threshold shift is the vacuum step of a blank, which is the same stack with a layer of HfO₂, less this stack's.", "check_against_measurements": "This method missed its check: for six elements, differences between mean shifts were 0.32 V off, where 0.25 was allowed and predicting no change gives 0.44. That supports a large change's direction, and not its size. The other quantities are unchecked. No measured shift was compared for V. No measured shift was compared for Zr.", "limits": "There is no silicon channel, gate metal or fixed charge, and the layer was put at the interface by hand. The potentials have no explicit long-range electrostatics. PET-MAD's energies favour large dipoles more than r²SCAN's do, so it probably exaggerates differences between layers. The slab's free faces can set its gap. The melt's height is fixed by an assumed volume for each oxide, which the added thickness mostly repeats.", "note": "This is one small glass. Its step scatters from glass to glass by 0.6 to 1.2 V, depending on the layer, so only the mean of many is a prediction. A state's shares are as the DFT code divides it among the atoms, and another division would give other shares.", "zero_of_the_shifts": "The blank only adds HfO₂ to HfO₂, which should shift nothing, yet its vacuum step lies 0.26 ± 0.05 V from that of the stack with no layer, for an unknown cause. So the zero of these shifts is unsure by about that much, and those from the blank were mostly more negative than the measured ones. This layer's mean shift is negative from the blank and positive from the stack with no layer, so the calculation doesn't show which way it moves a threshold.", "threshold_shift_of_all_cells_V": {"mean": -0.211, "standard_error": 0.069, "cells": 127, "mean_from_the_stack_with_no_layer": 0.052}, "r2SCAN": {"vacuum_step_hafnia_less_silica_eV": -1.611, "slab_gap_eV": 2.344, "highest_filled_state_shares": {"Si": 0.0, "O": 0.93, "Hf": 0.04, "Zr": 0.0, "V": 0.02}, "lowest_empty_state_shares": {"Si": 0.0, "O": 0.25, "Hf": 0.04, "Zr": 0.0, "V": 0.71}, "threshold_shift_V": 0.103, "largest_force_left_eV_per_angstrom": 0.829, "dopants": {"V": {"effective_coordination_number": 4.0, "oxygen_bond_angstrom": 1.744, "share_of_its_oxygens_on_Si": 0.12, "share_of_its_oxygens_on_Hf": 0.59}, "Zr": {"effective_coordination_number": 4.98, "oxygen_bond_angstrom": 2.053, "share_of_its_oxygens_on_Si": 0.5, "share_of_its_oxygens_on_Hf": 0.25}}, "Si_O_Si_bridges": 41, "oxygens_on_one_Si": 15, "O_O_bonds": 0}, "structure_from_the_learned_potentials": {"cell_angstrom": [10.5, 10.5, 30.0], "elements": "Si O O O O O O Si O Si O O Si O Si Si O O O O O O O Si O Si Si Si O Si O O Si O Si O O O Si Si O O O O O O Si Si O O O O O O Si Si O O O O O Si Si O O O O Si O Si O Si O Hf Hf O Hf Hf Hf O O Hf Hf O O Hf Hf O Hf O O O O O O O Hf O Hf Hf O O O Hf O O O O O O Hf O O Hf O O O Hf O O O Hf O O O Hf O Hf O O O O O O O Hf Hf O Hf Hf O O O O O O O O O Zr O V V V Zr O O O O V Zr Zr O O O O O O O O", "tags": "00010101010100010110011010101001110000010110100111100011001011001011111012222121222122121121212221111221221122111111122222211221112121211221211111111111111111111111111111", "positions_angstrom": [[4.192, 7.309, 6.527], [10.113, 2.678, 7.203], [5.676, 0.878, 5.405], [0.196, 6.176, 14.094], [7.445, 2.252, 6.911], [4.663, 3.858, 16.907], [2.158, 2.069, 6.682], [6.92, 1.332, 12.126], [2.629, 6.923, 6.3], [2.435, 3.21, 12.66], [1.363, 6.406, 8.628], [2.557, 5.891, 10.785], [7.486, 5.762, 8.862], [6.693, 7.176, 8.748], [5.198, 10.013, 6.224], [8.724, 0.259, 9.958], [8.448, 8.192, 6.661], [7.704, 5.131, 10.348], [9.656, 9.17, 12.713], [10.499, 6.681, 6.26], [5.989, 3.708, 5.537], [3.904, 3.559, 9.945], [0.952, 8.18, 10.707], [3.377, 1.341, 7.477], [1.568, 10.085, 12.418], [1.363, 6.176, 7.0], [5.311, 2.848, 18.0], [5.959, 2.256, 6.287], [5.426, 0.712, 12.298], [1.162, 3.162, 7.363], [6.44, 9.789, 7.245], [5.746, 7.868, 14.798], [1.204, 6.613, 10.273], [10.198, 0.007, 10.568], [8.837, 1.728, 7.508], [5.156, 6.067, 6.168], [8.263, 9.516, 9.064], [6.666, 4.734, 7.907], [5.213, 7.354, 9.365], [10.477, 5.229, 12.756], [4.788, 8.552, 5.621], [7.212, 2.848, 11.697], [4.984, 5.917, 10.177], [4.737, 2.256, 7.387], [7.534, 0.361, 11.0], [1.644, 3.34, 8.919], [6.424, 5.077, 6.313], [7.585, 4.441, 11.821], [6.353, 5.016, 12.688], [4.341, 1.811, 18.833], [1.1, 4.065, 12.934], [8.926, 6.031, 8.178], [8.643, 1.626, 9.115], [3.774, 10.405, 6.893], [0.991, 6.514, 15.525], [8.292, 9.655, 13.465], [4.245, 7.67, 8.125], [7.83, 5.786, 5.813], [5.072, 8.545, 10.452], [1.404, 4.589, 6.677], [10.002, 4.808, 16.229], [0.349, 9.426, 11.6], [8.938, 6.659, 6.668], [8.978, 0.225, 6.896], [2.784, 2.186, 13.842], [2.813, 1.052, 8.975], [0.103, 5.894, 11.257], [2.66, 2.484, 9.825], [2.157, 2.288, 11.334], [3.86, 4.944, 10.823], [7.084, 8.841, 12.739], [8.029, 9.513, 7.453], [7.888, 0.831, 13.384], [9.519, 1.44, 24.168], [4.271, 9.274, 23.067], [0.773, 7.834, 24.592], [6.02, 1.438, 24.169], [0.722, 4.087, 17.799], [9.519, 6.69, 24.167], [1.704, 1.231, 20.062], [2.521, 8.157, 22.775], [7.769, 9.276, 23.07], [2.521, 6.686, 24.164], [1.312, 4.039, 20.898], [0.767, 5.394, 24.534], [0.77, 4.023, 23.066], [9.289, 6.214, 20.483], [7.765, 5.396, 24.541], [2.417, 5.796, 20.478], [6.595, 2.062, 17.439], [7.771, 2.588, 24.594], [8.407, 0.339, 17.293], [6.021, 2.909, 22.779], [2.602, 6.908, 18.621], [7.772, 7.838, 24.595], [4.27, 7.835, 24.593], [7.769, 4.026, 23.068], [9.823, 2.558, 18.475], [8.033, 9.514, 18.672], [5.537, 0.659, 20.44], [1.361, 2.397, 17.048], [2.52, 2.906, 22.774], [4.268, 2.585, 24.593], [4.333, 8.146, 19.26], [7.765, 0.147, 24.543], [9.508, 0.187, 22.583], [4.115, 4.366, 20.976], [5.997, 3.66, 19.274], [0.773, 2.585, 24.592], [2.516, 0.182, 22.582], [0.741, 8.161, 18.593], [6.018, 9.448, 19.267], [7.899, 4.308, 17.699], [3.739, 5.652, 17.268], [4.151, 7.193, 12.798], [0.895, 0.202, 15.388], [2.638, 4.382, 18.75], [0.771, 9.273, 23.066], [9.519, 8.161, 22.779], [6.016, 0.186, 22.583], [0.767, 0.144, 24.536], [4.27, 4.024, 23.066], [2.517, 5.432, 22.581], [8.878, 2.406, 15.784], [10.006, 5.217, 19.0], [6.02, 6.687, 24.168], [6.014, 5.435, 22.581], [5.919, 5.456, 20.393], [0.128, 10.003, 18.212], [8.17, 9.655, 15.052], [4.271, 0.144, 24.538], [7.921, 4.218, 20.824], [6.021, 8.16, 22.779], [7.496, 1.028, 19.967], [9.508, 5.436, 22.582], [2.94, 2.828, 20.278], [8.026, 2.904, 19.25], [9.52, 2.911, 22.779], [2.52, 1.437, 24.166], [10.42, 1.037, 16.986], [4.27, 5.393, 24.537], [5.659, 10.291, 16.145], [7.367, 6.789, 20.492], [0.784, 6.94, 20.531], [7.307, 4.953, 15.21], [4.299, 5.845, 15.221], [3.861, 9.399, 14.014], [4.431, 8.001, 17.056], [5.178, 6.197, 18.628], [5.237, 9.183, 12.313], [4.131, 9.621, 20.919], [3.929, 7.477, 14.385], [5.89, 8.632, 16.323], [2.269, 10.254, 20.598], [7.266, 1.046, 15.625], [7.247, 8.261, 17.29], [1.857, 5.347, 16.349], [3.734, 4.249, 12.383], [2.244, 7.435, 14.863], [8.467, 4.11, 16.157], [5.6, 4.327, 14.393], [2.3, 0.251, 14.106], [8.974, 4.602, 12.676], [9.3, 8.075, 19.342], [2.589, 9.325, 19.083], [0.868, 9.449, 20.96], [0.41, 7.45, 16.725], [4.207, 6.905, 20.808], [4.216, 1.757, 21.343], [6.09, 2.476, 14.633]]}, "structure_after_r2SCAN": {"cell_angstrom": [10.5, 10.5, 30.0], "elements": "Si O O O O O O Si O Si O O Si O Si Si O O O O O O O Si O Si Si Si O Si O O Si O Si O O O Si Si O O O O O O Si Si O O O O O O Si Si O O O O O Si Si O O O O Si O Si O Si O Hf Hf O Hf Hf Hf O O Hf Hf O O Hf Hf O Hf O O O O O O O Hf O Hf Hf O O O Hf O O O O O O Hf O O Hf O O O Hf O O O Hf O O O Hf O Hf O O O O O O O Hf Hf O Hf Hf O O O O O O O O O Zr O V V V Zr O O O O V Zr Zr O O O O O O O O", "tags": "00010101010100010110011010101001110000010110100111100011001011001011111012222121222122121121212221111221221122111111122222211221112121211221211111111111111111111111111111", "positions_angstrom": [[4.192, 7.309, 6.527], [10.113, 2.678, 7.203], [5.676, 0.878, 5.405], [0.138, 6.202, 13.927], [7.445, 2.252, 6.911], [4.857, 3.919, 16.413], [2.158, 2.069, 6.682], [6.905, 1.282, 12.135], [2.629, 6.923, 6.3], [2.431, 3.257, 12.627], [1.363, 6.406, 8.628], [2.515, 5.864, 10.771], [7.486, 5.762, 8.862], [6.693, 7.176, 8.748], [5.198, 10.013, 6.224], [8.585, 0.274, 9.977], [8.448, 8.192, 6.661], [7.72, 5.07, 10.304], [9.787, 8.99, 12.833], [10.499, 6.681, 6.26], [5.989, 3.708, 5.537], [3.912, 3.566, 9.908], [0.922, 8.189, 10.673], [3.377, 1.341, 7.477], [1.568, 10.133, 12.324], [1.363, 6.176, 7.0], [5.346, 2.786, 17.483], [5.959, 2.256, 6.287], [5.509, 0.556, 12.546], [1.162, 3.162, 7.363], [6.44, 9.789, 7.245], [5.694, 7.907, 14.284], [1.184, 6.618, 10.249], [9.976, -0.022, 10.744], [8.837, 1.728, 7.508], [5.156, 6.067, 6.168], [8.263, 9.516, 9.064], [6.666, 4.734, 7.907], [5.213, 7.354, 9.365], [10.432, 5.22, 12.639], [4.788, 8.552, 5.621], [7.157, 2.817, 11.726], [4.967, 5.924, 10.164], [4.737, 2.256, 7.387], [7.252, 0.472, 10.805], [1.644, 3.34, 8.919], [6.424, 5.077, 6.313], [7.566, 4.4, 11.769], [6.333, 5.053, 12.566], [4.165, 1.846, 17.996], [1.074, 4.081, 12.841], [8.926, 6.031, 8.178], [8.643, 1.626, 9.115], [3.774, 10.405, 6.893], [0.831, 6.306, 15.456], [8.311, 9.478, 13.242], [4.245, 7.67, 8.125], [7.83, 5.786, 5.813], [5.071, 8.532, 10.454], [1.404, 4.589, 6.677], [10.1, 4.909, 15.987], [0.323, 9.397, 11.617], [8.938, 6.659, 6.668], [8.978, 0.225, 6.896], [2.764, 2.278, 13.847], [2.813, 1.052, 8.975], [0.042, 5.881, 11.15], [2.675, 2.488, 9.807], [2.204, 2.288, 11.326], [3.84, 4.952, 10.779], [7.255, 8.76, 12.287], [8.029, 9.513, 7.453], [8.084, 0.693, 13.174], [9.61, 1.005, 23.789], [4.362, 8.839, 22.688], [0.863, 7.4, 24.212], [6.111, 1.004, 23.79], [0.798, 4.034, 17.584], [9.61, 6.255, 23.788], [1.629, 0.995, 19.752], [2.612, 7.722, 22.396], [7.86, 8.842, 22.691], [2.611, 6.252, 23.785], [1.405, 3.732, 20.395], [0.858, 4.959, 24.155], [0.861, 3.588, 22.686], [9.365, 6.007, 20.228], [7.856, 4.961, 24.161], [2.548, 5.505, 20.166], [6.692, 1.969, 17.097], [7.862, 2.154, 24.215], [8.579, 0.237, 16.879], [6.111, 2.474, 22.4], [2.709, 6.853, 18.368], [7.862, 7.403, 24.216], [4.36, 7.4, 24.214], [7.86, 3.591, 22.689], [9.795, 2.499, 18.128], [8.272, 9.358, 18.298], [5.746, 0.187, 20.213], [1.591, 2.234, 17.281], [2.611, 2.472, 22.394], [4.359, 2.151, 24.214], [4.483, 7.897, 18.91], [7.856, -0.288, 24.164], [9.599, -0.248, 22.204], [4.18, 3.885, 20.598], [6.0, 3.474, 18.841], [0.863, 2.15, 24.213], [2.606, -0.252, 22.203], [0.871, 8.002, 18.542], [6.216, 9.142, 19.004], [7.953, 4.243, 17.407], [3.823, 5.66, 16.88], [3.778, 7.374, 12.649], [0.876, 0.259, 15.282], [2.781, 4.377, 18.375], [0.862, 8.838, 22.687], [9.61, 7.726, 22.4], [6.106, -0.249, 22.204], [0.858, -0.291, 24.156], [4.361, 3.589, 22.687], [2.608, 4.997, 22.202], [8.913, 2.467, 15.481], [10.043, 5.065, 18.719], [6.111, 6.252, 23.788], [6.105, 5.0, 22.202], [5.952, 5.172, 20.045], [0.015, 9.823, 18.128], [7.809, 9.435, 14.747], [4.361, -0.291, 24.159], [7.907, 3.822, 20.505], [6.112, 7.725, 22.4], [7.604, 0.75, 19.559], [9.599, 5.001, 22.203], [2.951, 2.538, 19.515], [7.978, 2.672, 18.852], [9.611, 2.476, 22.4], [2.611, 1.002, 23.787], [10.575, 0.922, 16.974], [4.361, 4.958, 24.158], [5.806, 10.194, 16.069], [7.432, 6.456, 20.248], [0.899, 6.649, 20.275], [7.318, 4.939, 14.982], [4.307, 5.85, 14.882], [3.751, 9.424, 14.124], [4.636, 7.825, 16.666], [5.3, 6.037, 18.279], [5.326, 9.024, 12.344], [4.29, 9.163, 20.612], [3.729, 7.566, 14.271], [6.122, 8.583, 15.895], [2.49, 10.13, 20.228], [7.353, 1.006, 15.331], [7.426, 8.124, 16.922], [1.901, 5.189, 16.12], [3.748, 4.26, 12.341], [2.136, 7.321, 14.866], [8.534, 4.143, 15.862], [5.551, 4.288, 14.215], [2.297, 0.309, 14.008], [8.96, 4.534, 12.605], [9.374, 7.882, 19.2], [2.819, 9.322, 18.669], [1.16, 9.114, 20.573], [0.398, 7.294, 16.703], [4.347, 6.539, 20.472], [4.049, 1.137, 20.52], [6.187, 2.41, 14.395]]}, "run_times": ["melt and quench of 2 cells with the learned potential PET-MAD, 64 runs (170 atoms): 2,926 to 6,431 s each on 4 vCPUs (AMD EPYC, Intel Xeon).", "r²SCAN relaxation, 128 runs (170 atoms): 110 to 1,240 s each on 16 vCPUs (AMD EPYC, Intel Xeon).", "HSE06 single point, 3 runs (170 atoms): 637 to 2,384 s each on 16 vCPUs (AMD EPYC, Intel Xeon)."]}